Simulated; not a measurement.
{"formula": "Mg2MnRhAs2", "space_group": "Ibam", "property": "orbital make-up of the electronic states", "method": {"name": "r²SCAN, with Löwdin's projections of the states", "program": "our DFT code", "known_error": "In our tests on 61 crystals, our DFT code and VASP agreed within 0.05 eV on a centre and 1 point on a share nine times in ten, but another choice of orbitals often changes a share by 10 to 60% of itself, and typically moves a centre by 0.1 eV, or by 0.3 for an early metal's d and 0.7 for a metal's p."}, "notes": ["Our DFT code projects the states on free atoms' orbitals, made orthogonal by Löwdin's method, and our own script averages over energy, so counts and shares are approximate.", "A shell's centre is the mean energy of the middle 80% of its filled states, over all its element's atoms, and its marks are the means around their 10% and 90% points. Its count includes its share of the bonds, so a formally empty shell has one too.", "Energies are from the Fermi level, and states are counted down to −12 eV, or −17 for As 4s and As 4p. A shell may have gaps between its marks, so its centre is a mean and needn't be a level. Weight in a distant band can pull a mark far out, and the centre too.", "Densities of states are of both spins, and are converged to about 5%, except beside narrow peaks and in dips. Those at the Fermi level are averaged over about 0.1 eV, so beside a steep edge they take in its tail.", "The rest of the states lies in shells that aren't named, such as most elements' outer s, or in no orbital, as between the atoms. Most metals' empty p shells aren't projected on, so their neighbours' counts and shares take in part of that weight.", "The remaining notes are on the crystal's structure and ground state.", "r²SCAN can give a metal moments that are too large, or that the real one lacks, and can choose the wrong order."], "structure": {"cell": {"a": 5.599, "b": 12.639, "c": 5.774}, "sites": [["Mg", "8j", 0.2236, 0.3395, 0], ["Mn", "4a", 0, 0, 0.25], ["Rh", "4b", 0.5, 0, 0.25], ["As", "8j", 0.231, 0.1283, 0]], "relaxed_in": "r²SCAN", "starting_structure": "a calculated one from the Alexandria database"}, "values": {"filled_shells": {"Mn 3d": {"electrons_per_atom": 5.7, "centre_eV": -3.23, "lower_mark_eV": -5.0, "upper_mark_eV": -1.2}, "Rh 4d": {"electrons_per_atom": 8.6, "centre_eV": -2.65, "lower_mark_eV": -5.0, "upper_mark_eV": -0.9}, "As 4s": {"electrons_per_atom": 1.7, "centre_eV": -11.98, "lower_mark_eV": -12.6, "upper_mark_eV": -7.9}, "As 4p": {"electrons_per_atom": 4.4, "centre_eV": -4.06, "lower_mark_eV": -6.2, "upper_mark_eV": -1.2}}, "states_at_the_fermi_level_per_eV_per_atom": 0.51, "mean_states_per_eV_per_atom_in_ranges_from_the_fermi_level": {"−1.5 to 0 eV": 0.54, "−0.3 to 0 eV": 0.34, "0 to 0.3 eV": 0.43, "0 to 1.5 eV": 0.42}, "shares_at_the_fermi_level_percent": {"Rh 4d": 38, "As 4p": 35, "Mn 3d": 15, "As 4s": 1, "the rest": 10}, "states_at_the_fermi_level_per_eV_per_atom_of_its_element": {"Mn 3d": 0.47, "Rh 4d": 1.17, "As 4s": 0.02, "As 4p": 0.54}}, "ground_state": {"method": "r²SCAN", "program": "our DFT code", "energy_above_hull_meV_per_atom": 74, "magnetic_order": "antiferromagnetic"}, "notes_on_the_results": {"notes": ["Within 1.5 eV of the Fermi level the density of states, per eV and atom and averaged over about 0.1 eV, is highest (0.89) at −1.30 eV. It stays above half of that from −1.83 to −0.63 eV, which reaches beyond those 1.5 eV. Within 1.5 eV of the Fermi level it is lowest (0.017) at +0.60 eV."]}, "run_times": {"this_property": ["Our DFT code, r²SCAN single point with density of states (24 atoms, 7×7×7 k-mesh, 13×13×13 k-mesh for the density of states, spin-polarised): 10 min on 16 vCPUs (Intel Xeon)."]}}